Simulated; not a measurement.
{"formula": "Y6Bi2Sb3Te", "space_group": "C2/m", "property": "orbital make-up of the electronic states", "method": {"name": "r²SCAN+rVV10, with Löwdin's projections of the states", "program": "our DFT code", "known_error": "In our tests on 61 crystals, our DFT code and VASP agreed within 0.05 eV on a centre and 1 point on a share nine times in ten, but another choice of orbitals often changes a share by 10 to 60% of itself, and typically moves a centre by 0.1 eV, or by 0.3 for an early metal's d and 0.7 for a metal's p."}, "notes": ["Our DFT code projects the states on free atoms' orbitals, made orthogonal by Löwdin's method, and our own script averages over energy, so counts and shares are approximate.", "A shell's centre is the mean energy of the middle 80% of its filled states, over all its element's atoms, and its marks are the means around their 10% and 90% points. Its count includes its share of the bonds, so a formally empty shell has one too.", "Energies are from the Fermi level, and states are counted down to −17 eV. A shell may have gaps between its marks, so its centre is a mean and needn't be a level. Weight in a distant band can pull a mark far out, and the centre too.", "Densities of states are of both spins, and are converged to about 5%, except beside narrow peaks and in dips. Those at the Fermi level are averaged over about 0.1 eV, so beside a steep edge they take in its tail.", "The rest of the states lies in shells that aren't named, such as most elements' outer s, or in no orbital, as between the atoms. Most metals' empty p shells aren't projected on, so their neighbours' counts and shares take in part of that weight.", "The d shell of Y is wide enough to take in part of the neighbours' states, so its weight in the filled states and at the Fermi level can be too high.", "These states are calculated without spin–orbit coupling, which would split Bi 6p, Sb 5p and Te 5p."], "values": {"filled_shells": {"Y 4d": {"electrons_per_atom": 2.0, "centre_eV": null, "lower_mark_eV": null, "upper_mark_eV": -1.1}, "Bi 6s": {"electrons_per_atom": 1.6, "centre_eV": -11.18, "lower_mark_eV": -11.5, "upper_mark_eV": -10.5}, "Bi 6p": {"electrons_per_atom": 3.9, "centre_eV": -2.56, "lower_mark_eV": -4.1, "upper_mark_eV": -1.5}, "Sb 5s": {"electrons_per_atom": 1.5, "centre_eV": -9.69, "lower_mark_eV": -10.0, "upper_mark_eV": -9.0}, "Sb 5p": {"electrons_per_atom": 3.9, "centre_eV": -2.82, "lower_mark_eV": -4.2, "upper_mark_eV": -1.7}, "Te 5s": {"electrons_per_atom": 1.7, "centre_eV": -12.5, "lower_mark_eV": -12.6, "upper_mark_eV": -12.0}, "Te 5p": {"electrons_per_atom": 4.6, "centre_eV": -4.17, "lower_mark_eV": -5.0, "upper_mark_eV": -2.7}}, "states_at_the_fermi_level_per_eV_per_atom": 0.19, "mean_states_per_eV_per_atom_in_ranges_from_the_fermi_level": {"−1.5 to 0 eV": 0.17, "−0.3 to 0 eV": 0.17, "0 to 0.3 eV": 0.27, "0 to 1.5 eV": 0.5}, "shares_at_the_fermi_level_percent": {"Y 4d": 81, "Sb 5p": 7, "Bi 6p": 6, "Te 5p": 2, "the rest": 5}, "states_at_the_fermi_level_per_eV_per_atom_of_its_element": {"Y 4d": 0.31, "Bi 6s": 0.001, "Bi 6p": 0.065, "Sb 5s": 0.001, "Sb 5p": 0.054, "Te 5s": 0.001, "Te 5p": 0.044}}, "structure": {"cell": {"a": 19.154, "b": 4.395, "c": 8.788, "beta": 103.29}, "sites": [["Y", "4i", 0.1656, 0, 0.0862], ["Y", "4i", 0.1693, 0, 0.5811], ["Y", "4i", 0.4989, 0, 0.7571], ["Bi", "4i", 0.3339, 0, 0.168], ["Sb", "2a", 0, 0, 0], ["Sb", "4i", 0.3344, 0, 0.6662], ["Te", "2c", 0, 0, 0.5]], "relaxed_in": "r²SCAN+rVV10", "starting_structure": "a calculated one from the Alexandria database"}, "ground_state": {"method": "r²SCAN+rVV10", "program": "our DFT code", "energy_above_hull_meV_per_atom": 3, "magnetic_order": "none"}, "notes_on_the_results": {"notes": ["Part of Y 4d lies far down, among the s bands, which pull its lower mark down to −8.2 eV, and can pull its centre too, which comes out at −2.99 eV, so neither is given as a value.", "Within 1.5 eV of the Fermi level the density of states, per eV and atom and averaged over about 0.1 eV, is highest (0.91) at the upper end of that range. Within 1.5 eV of the Fermi level it is lowest (0.095) at −0.70 eV."]}, "run_times": {"this_property": ["Our DFT code, r²SCAN+rVV10 single point with density of states (12 atoms, 256 k-points, 1,800-point k-mesh for the density of states): 1.8 min on 16 vCPUs (AMD EPYC)."]}}